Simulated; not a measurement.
{"formula": "Pt5SiSb", "space_group": "P4/mmm", "property": "relaxed structure and formation energy", "method": {"name": "r²SCAN", "program": "our DFT code", "known_error": "On alloys and other crystals with few anions or none in our tests, it missed measured formation enthalpies by 0.05 eV per atom and volumes by 1.5% on average. Its competing phases and elements may have used any of our builds. Put on one zero, their energies agreed within 0.13 meV per atom in nine of ten, but about one magnetic run in fifty ended in another state."}, "notes": ["A learned potential took the relaxation's first steps, and DFT finished it. No distortion of lower symmetry was looked for, except any that an order of spins or orbitals brings, so the crystal may be unstable against one.", "The values with spin–orbit coupling rest on a further run, with no atom moved. All the others leave it out. In our tests on six compounds, our DFT code and VASP differed by 0.01 eV per atom on average in the coupling's effect on the formation energy.", "The hull is built from a list of measured and predicted phases of these elements, in the same method. Most of those were relaxed by a learned potential and then loosely by DFT, which in a few left the potential's cell as it was.", "In our tests the cohesive energies of 22 transition metals missed by 0.4 eV per atom on average, and a compound carries its elements' errors in proportion.", "The states at the Fermi level are averaged over about 0.1 eV.", "A label such as Pt1 counts that element's sites, in the structure's order.", "The formation energy is relative to fcc Pt, diamond Si and rhombohedral Sb.", "The relaxed crystal is itself among the listed phases, one from the Materials Project."], "caution": "Some of these results are doubtful; see the notes after them.", "structure": {"cell": {"a": 3.959, "c": 7.205}, "sites": [["Pt", "1a", 0, 0, 0], ["Pt", "4i", 0, 0.5, 0.2998], ["Si", "1b", 0, 0, 0.5], ["Sb", "1c", 0.5, 0.5, 0]], "relaxed_in": "r²SCAN", "before_relaxation": {"source": "a calculated one from the Materials Project", "space_group": "P4/mmm", "cell": {"a": 3.996, "c": 7.273}, "sites": [["Pt", "1a", 0, 0, 0], ["Pt", "4i", 0, 0.5, 0.3004], ["Si", "1b", 0, 0, 0.5], ["Sb", "1c", 0.5, 0.5, 0]]}}, "values": {"formation_energy_eV_per_atom": -0.438, "energy_above_hull_meV_per_atom": 58, "cohesive_energy_eV_per_atom": 5.53, "band_gap_eV": 0.0, "states_at_fermi_level_per_eV_per_atom": 0.43, "unenhanced_sommerfeld_coefficient_mJ_per_K2_per_mol_of_atoms": 1.02, "density_g_per_cm3": 16.55, "volume_Å3_per_atom": 16.13, "magnetic_order": "none", "formation_energy_with_spin_orbit_eV_per_atom": -0.387, "band_gap_with_spin_orbit_eV": 0.0, "states_at_fermi_level_with_spin_orbit_per_eV_per_atom": 0.46, "dimensions_of_bonding": 3, "is_polar": false, "nearest_neighbours_Å": {"Pt–Si": 2.45, "Pt–Sb": 2.8}, "neighbours": {"Pt1": "4 Sb at 2.80 Å and 8 Pt at 2.93 Å [cuboctahedron]", "Pt2": "2 Si at 2.45 Å (108° apart), 7 Pt (4 at 2.80, 1 at 2.88 and 2 at 2.93 Å) and 2 Sb at 2.93 Å", "Si": "8 Pt at 2.45 Å [cube]", "Sb": "12 Pt (4 at 2.80 and 8 at 2.93 Å) [cuboctahedron]"}, "shortest_distances_of_other_pairs_Å": {"Si–Si": 3.96, "Sb–Sb": 3.96}, "lowest_mixture_of_other_formulas": [{"formula": "Pt5Sb2", "space_group": "Cmcm", "share_of_atoms": 0.5, "formation_energy_eV_per_atom": -0.302, "structure_is_by_analogy": true}, {"formula": "Pt5Si2", "space_group": "I4/m", "share_of_atoms": 0.5, "formation_energy_eV_per_atom": -0.69, "structure_is_from": "our own calculations"}], "energy_above_that_mixture_meV_per_atom": 58}, "notes_on_the_results": {"notes": ["Learned potentials relaxed some other structures of this formula and put them higher, and DFT didn't calculate them, so one may still be lower.", "No lower state came from starting with parallel spins."]}, "run_times": {"relaxation_and_ground_state": ["The learned potential PET-MAD, first guess at the structure, which DFT may not use (7 atoms): 15 s on 4 vCPUs (AMD EPYC).", "Our DFT code, r²SCAN single point, 5 runs (7 atoms): from 4 s (294 k-points, light settings) to 15 s (294 k-points, spin-polarised, light settings) on 4 vCPUs (Intel Xeon), summing to 43 s.", "Our DFT code, r²SCAN relaxation, 2 runs (7 atoms): 9 s (384 k-points, 5 steps) and 18 s (810 k-points, 4 steps) on 4 vCPUs.", "Our DFT code, r²SCAN single point with band energies (7 atoms, 384 k-points, bands at 175 k-points): 17 s on 4 vCPUs (Intel Xeon Platinum 8488C).", "Our DFT code, r²SCAN single point with density of states (7 atoms, 216 k-points, 1,728-point k-mesh for the density of states): 9 s on 4 vCPUs (Intel Xeon 6975P-C).", "Our DFT code, r²SCAN+SOC single point with density of states (7 atoms, 216 k-points, 1,728-point k-mesh for the density of states): 29 s on 4 vCPUs (Intel Xeon 6975P-C).", "Together these used 9.3 vCPU-minutes."]}}